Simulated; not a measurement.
{"formula": "Al2SbAs", "space_group": "P-4m2", "property": "barrier to an ion's migration", "of": {"ion": "Al", "charge": 3, "mechanism": "interstitial", "path": "the easiest"}, "method": {"name": "HSE06 in a supercell, on paths from nudged elastic bands in the learned potential PET-MAD", "program": "The DFT code, with UPET 0.3.1 and ASE 3.30 for the paths", "known_error": "In our tests on 21 barriers of charged defects in insulators, nearly all of them vacancies, HSE06 missed the measured one by 0.16 eV on average and was too low in 17, where r²SCAN missed by 0.13 eV; none of those had a charge of over 2, for which supercells err more."}, "notes": ["The barrier is the least energy, above the lowest form of one isolated interstitial, at which the hops that were found join into an endless path. The energy to make the interstitial, its binding to other defects, and zero-point motion are left out.", "The potential's own values, the hops' lengths and the size corrections come from structures that the learned potential PET-MAD relaxed and DFT didn't. The potential was trained on r²SCAN, and has no notion of charge.", "Each energy has its own size correction, for the strain between the defect and its periodic copies, which the potential finds in a cell of 256 atoms.", "HSE06 samples the supercell's whole zone with one special k-point.", "The search follows a limited number of forms and hops, and can miss a lower path.", "Fixed settings of the search for hops, unless a run says otherwise: BFGS relaxes the defect's forms to 0.015 eV/Å or for 150 steps, whichever comes first. A band starts with 5 to 9 images between its ends, and has springs of 1 eV/Å² and the improved tangent. FIRE moves it to 0.3 eV/Å or for 25 steps, and then, with its top image climbing and looser limits for the others, to 0.04 eV/Å or for 80 steps. A band that passes a resting place is split there. A top image that hasn't settled is then moved on its own, by BFGS. A hop is given up if its ends relax to other places, if over 0.12 eV/Å is left on its top image, or if an atom jumps over 2.2 Å between images. In a larger cell BFGS relaxes each form and saddle to 0.01 eV/Å or for 110 steps, with a saddle kept from moving along its band. Any band still running 120 minutes into the search is stopped, and so is any relaxation at 180 minutes.", "Fixed settings of DFT's correction of a hop: it takes up to 10 quasi-Newton steps, which start from the potential's force constants and move no atom over 0.2 Å. They end once the next is predicted to change the energy by under 0.02 eV, or 0.06 after the last that is allowed, and that change is added. A saddle whose first forces reach 0.15 eV/Å (rms) is also tested by a step off it, if any step is left. HSE06 takes its own such steps after the semilocal functional's, from that one's geometry and force constants wherever it has settled the cell.", "The values leave out spin–orbit coupling.", "The remaining notes are on the crystal's structure and ground state.", "Without spin–orbit coupling, a narrow gap in r²SCAN+rVV10 of a compound of Sb, Te, Hg or Tl can be too wide as well as too narrow.", "With spin–orbit coupling a gap in r²SCAN+rVV10 is usually too narrow, so it needn't be nearer the real one than the gap without."], "structure": {"cell": {"a": 4.177, "c": 5.92}, "sites": [["Al", "2g", 0, 0.5, 0.2692], ["Sb", "1a", 0, 0, 0], ["As", "1c", 0.5, 0.5, 0.5]], "relaxed_in": "r²SCAN+rVV10", "starting_structure": "an ordered model of a disordered alloy, made by putting other elements into a structure from the Materials Project or the Crystallography Open Database and relaxing it with the learned potential PET-OMat"}, "values": {"barrier_eV": 0.53, "path_crosses_the_crystal": "in the ab plane", "hops_calculated_in_DFT": [{"between": "form A and form A", "atoms_move_by_Å": [2.63, 2.61], "saddle_above_the_lowest_form_eV": 0.53}], "neighbours_of_the_ion_that_moves_farthest": {"at_the_limiting_saddle": "1 As at 2.40 Å and 2 Sb at 2.72 Å", "nearest_other_atom_there": "Al at 3.00 Å", "nearest_As_there_had_they_not_moved": "2.25 Å"}, "size_correction_in_the_barrier_eV": -0.05, "by_the_learned_potential_alone": {"barrier_eV": 0.72, "energies_along_the_limiting_hop_without_size_correction_eV": [0.0, 0.24, 0.59, 0.75, 0.77, 0.75, 0.59, 0.24, 0.0], "limiting_hop_bows_by_Å": 0.2}}, "ground_state": {"method": "r²SCAN+rVV10", "program": "dft", "energy_above_hull_meV_per_atom": 37, "magnetic_order": "none"}, "notes_on_the_results": {"notes": ["The supercell has 64 atoms and repeats every 11.8 Å, with the crystal's lattice held. The interstitial is made by adding Al³⁺, against a uniform background charge, so no polaron goes with it. A real interstitial may take a lower charge than that. The lattice is r²SCAN+rVV10's, and HSE06's own could give another barrier. Nothing is added to HSE06 for the dispersion forces that the ground state's method has. The potential has no notion of charge, so its own energies may be those of another charge.", "As the potential relaxes it, without DFT, the interstitial can rest in several forms. Form A is at (0.50, 0.50, 0.00), with 4 Al at 2.75 Å, 2 As at 2.93 Å and 4 Sb at 2.99 Å. Form B, which is 0.26 eV higher, is at (0.50, 0.00, 0.26), with 2 As at 2.53 Å and 2 Sb at 2.68 Å. Form C, which is 0.53 eV higher, is at (0.00, 0.00, 0.50), with 4 Al at 2.65 Å, 4 As at 2.95 to 2.98 Å and 2 Sb at 3.02 Å.", "For comparison, r²SCAN+rVV10 by the DFT code puts the limiting saddle 0.62 eV above the same form of the interstitial, with the same correction for the cell's size, where HSE06 has 0.53.", "On the interstitial and the saddle as r²SCAN+rVV10 had relaxed them, HSE06 found forces of 0.05 and 0.06 eV/Å (rms), so small that the gain from relaxing was only estimated.", "HSE06's barrier was sought only for the easiest path. In the semilocal functional, the easiest path takes 0.62 eV, and joining hops into one network in all three directions takes 1.13 eV without a size correction, by a calculation that rests partly on structures which only the potential relaxed.", "In the supercell the potential has 0.77 eV for the saddle that limits its own easiest path, and on the same structures, with no atom moved, a second potential, PET-OMat, has 0.61 eV."]}, "run_times": {"this_property": ["HSE06 single point, 3 runs: from 7 s (4 atoms, 64 k-points) to 68 s (65 atoms, 1 k-point, charged cell) on 16 vCPUs (AMD EPYC), summing to 2.3 min.", "The learned potential PET-MAD, relaxations and nudged elastic bands for an interstitial's hops (65 atoms, at least 5 paths, minima and saddles relaxed again with 257 atoms): 1.8 min on 16 vCPUs (Intel Xeon).", "The learned potential PET-MAD, finite-difference Hessian to precondition DFT's steps, 2 runs (65 atoms): 46 to 47 s each on 4 vCPUs (Intel Xeon).", "r²SCAN+rVV10 single point, 5 runs (65 atoms, 1 k-point, charged cell): 25 to 28 s each on 4 vCPUs (AMD EPYC), summing to 2.2 min.", "Together these used 81 vCPU-minutes."]}}